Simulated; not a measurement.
{"formula": "GaZr2(PO4)3", "space_group": "R-3c", "property": "large polarons", "method": {"name": "r²SCAN, by Fröhlich's model and Feynman's solution of it, from the band masses, the Born charges and the vibrations at Γ", "program": "dft", "known_error": "In our tests on six simple semiconductors and halides, the electrons' coupling lay within 20% of the value that follows from measurements in five (listed by Devreese, arXiv:cond-mat/0004497) and was half of it in CuCl (whose measured phonon we took from memory), and holes, edges of d or f bands and compounds of Pb, Bi or Po weren't tested."}, "notes": ["The remaining notes are on the crystal's structure and ground state.", "The gap in r²SCAN is typically 20 to 30% too narrow, by our tests."], "caution": "Some of these results are doubtful; see the notes after them.", "structure": {"cell": {"a": 8.8, "c": 23.79}, "sites": [["Ga", "6b", 0, 0, 0], ["Zr", "12c", 0, 0, 0.1486], ["P", "18e", 0.2879, 0, 0.25], ["O", "36f", 0.0255, 0.1977, 0.906], ["O", "36f", 0.0357, 0.2077, 0.1981]], "relaxed_in": "r²SCAN", "starting_structure": "a calculated one from the Materials Project"}, "values": {"electron_frohlich_coupling": null, "electron_polaron_binding_meV": null, "electron_polaron_mass_m_e": null, "hole_frohlich_coupling": null, "hole_polaron_binding_meV": null, "hole_polaron_mass_m_e": null, "mean_longitudinal_polar_phonon_meV": null}, "ground_state": {"method": "r²SCAN", "program": "dft", "energy_above_hull_meV_per_atom": 44, "magnetic_order": "none"}, "notes_on_the_results": {"notes": ["A vibration at Γ is imaginary, at 57i cm⁻¹, so the crystal would distort. That vibration's kinetic energy is 72% Ga and 22% O. The model can't be solved with that vibration. ε∞, which doesn't depend on the vibrations, is 3.14."]}, "run_times": {"this_property": ["r²SCAN DFPT Γ-point phonons, permittivity and Born charges with their ground state (36 atoms, 25 k-points, further k-points of its own for the field's response): 1.7 min on 16 vCPUs (AMD EPYC).", "r²SCAN single point with band energies, 4 runs (36 atoms, 25 k-points): from 8 s (bands at 11 k-points) to 33 s (bands at 98 k-points) on 16 vCPUs (AMD EPYC), summing to 71 s.", "Together these used 46 vCPU-minutes."]}}